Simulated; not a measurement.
{"formula": "Y3Al5O12", "space_group": "Ia-3d", "property": "an insulator's quasiparticle gap, with spin–orbit coupling", "method": {"name": "G₀W₀ with spin–orbit coupling, starting from the crystal as relaxed in r²SCAN", "program": "dft", "run_in": "G₀W₀ with spin–orbit coupling", "as_run": ["G₀W₀ from r²SCAN, by the DFT code, on the structure that r²SCAN relaxed in the DFT code, with the screening's full dependence on frequency and without phonons. Each band edge is then moved as spin–orbit coupling moves it in r²SCAN."], "by_quantity": ["band gap, least direct gap: G₀W₀ from r²SCAN, plus r²SCAN's shift by spin–orbit coupling"], "in_general": "One step of many-body perturbation theory corrects the band edges, usually r²SCAN's. With elements beyond Ni, each then moves as spin–orbit coupling moves it in r²SCAN. Excitons and phonons are left out. On 23 heavy-atom crystals it missed measured gaps by 0.2 eV on average and 0.9 at worst, mostly too wide. Beyond those, CsF's was 0.8 too narrow. Copper's filled d levels make gaps about 1 eV too narrow, probably partly because our basis is incomplete. The DFT code calculates the quasiparticle levels, and r²SCAN's with and without the coupling. Our own scripts extrapolate the first in plane waves and k-points, interpolate them onto the crystal's denser bands, and add the coupling's effect.", "caveats": ["No parameter was fitted to measurement, but r²SCAN is G₀W₀'s usual start here because it came nearest to measured gaps in tests, which may have included this crystal."]}, "notes": ["G₀W₀ from r²SCAN, by the DFT code, on the structure that r²SCAN relaxed in the DFT code, with the screening's full dependence on frequency and without phonons. Each band edge is then moved as spin–orbit coupling moves it in r²SCAN."], "values": {"band_gap_by_G₀W₀_plus_r²SCAN's_shift_by_spin–orbit_coupling_in_eV": 7.41, "least_direct_gap_by_G₀W₀_plus_r²SCAN's_shift_by_spin–orbit_coupling_in_eV": 7.41, "excess_of_the_least_direct_gap_over_the_band_gap_by_G₀W₀_plus_r²SCAN's_shift_by_spin–orbit_coupling_in_eV": 0}, "structure": {"cell": {"a": 12.01}, "sites": [["Y", "24c", 0.125, 0, 0.25], ["Al", "16a", 0, 0, 0], ["Al", "24d", 0.375, 0, 0.25], ["O", "96h", 0.0307, 0.0504, 0.6489]], "relaxed_in": "r²SCAN", "starting_structure": "a measured one from the Crystallography Open Database"}, "notes_on_the_results": {"notes": ["Band gap in G₀W₀, with spin–orbit coupling: 7.41 eV, direct, at Γ. Without the coupling the band gap is 7.42 eV. The steps and the error that follow are of that gap.", "In r²SCAN, G₀W₀'s two edge states lie 5.10 eV apart. With bare exact exchange in place of r²SCAN's exchange and correlation they would lie 15.3 eV apart, so screening takes back 7.9 eV. The quasiparticles' weights Z are 0.80 at the top and 0.85 at the bottom.", "Convergence: 8 k-points, with the screening and the empty bands cut off at 100 eV, give an unconverged 6.87 eV. Extrapolating the mesh, from 2 and 8 points, changes that by 0.00 eV. Extrapolating the basis, by runs with harder PAW files and cutoffs of up to 260 eV on a coarser mesh, and by a remainder that is fitted to higher cutoffs in small cells, changes it by +0.54 eV. The numerical error is about ±0.11 eV, mostly from the basis."], "on_the_method": {"caveats": ["The numerical error is about ±0.11 eV, mostly from the basis."], "uncertainty_of_the_calculation": {"band gap": "0.11 eV"}}}, "run_times": {"this_calculation": ["G₀W₀@r²SCAN quasiparticle energies with their ground state, 3 runs (80 atoms): from 26 s (1 k-point, 2,207 bands, 100 eV screening cutoff) to 85 s (2 k-points, 2,207 bands, 100 eV screening cutoff) on 16 vCPUs, summing to 2.6 min.", "G₀W₀@r²SCAN quasiparticle energies with their ground state, 3 runs (80 atoms): from 76 s (1 k-point, 4,489 bands, 165 eV screening cutoff) to 5.2 min (1 k-point, 8,567 bands, 260 eV screening cutoff) on 60 vCPUs (AMD EPYC), summing to 7.8 min.", "r²SCAN+SOC single point with band energies (80 atoms, 3×3×3 k-mesh, with a search for the band edges over many further k-points): 48 s on 16 vCPUs (AMD EPYC).", "Together these used 8.7 vCPU-hours."]}}